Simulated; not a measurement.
{"material": "amorphous Al₀.₅Sm₀.₅O₁.₀₉N₀.₂₇ on Si", "family": "amorphous insulators on silicon, germanium and other cubic channels", "design": {"channel": "Si", "host": "Sm", "guest": "Al", "share": 0.5, "nitrogen": 0.2}, "what": "one periodic stack of amorphous Al₀.₅Sm₀.₅O₁.₀₉N₀.₂₇ and Si(001), with two interfaces", "formula": "Al26Sm26N18O67Si88", "method": "A stack is periodic, with two abrupt interfaces on Si(001), and has no native oxide, interlayer, hydrogen or fixed charge. The insulator has just enough extra anions to take the electrons of the faces' cut bonds. The insulator was melted and quenched between the faces by the learned potential PET-MAD, with every mass set to 25 u, under restraints that keep the channel whole, its back bonds free of anions, the anions apart and the film unpolarised. Then r²SCAN relaxed it for up to about eight steps at one k-point, with the channel's inner planes held, and lined up the two sides by the potentials at their atoms. The insulator's edges are medians over 6 cells of the glass alone, which PET-MAD quenched and r²SCAN relaxed. They are from PBE0 with 1/ε∞ of exact exchange, in one snapshot of PET-MAD's zero-point and 300 K vibrations. The channel's edges are HSE06's at r²SCAN's lattice, with the valence edge raised as spin–orbit coupling raises r²SCAN's. The code is our DFT code, but for the channel's lattice and spin–orbit shift and the glass's ε∞, which are VASP's.", "check_against_measurements": {"summary": "This method failed its check, against internal photoemission from one group on 12 channels and photoemission from seven groups on silicon. Between channels, a change in the insulator's conduction edge over the channel's valence edge was 0.68 eV off (root mean square), where 0.5 was allowed and predicting no change gives 0.70. A change of insulator was 0.69 eV off for electrons, against 0.64, and 0.87 for holes, against 0.92. Without silica, both were about twice as far off as predicting no change. Against internal photoemission, the conduction edges of insulators other than silica lay 0.5 eV too low on silicon, on average, and 0.5 eV too high on germanium. Barriers for holes were 0.7 eV too high on average, and Al₂O₃'s and HfO₂'s on silicon 0.9 to 2.3 eV too high. Nine of the alloy channels weren't compared, SiGe among them. The channel's gap, which the barrier for electrons subtracts, is unchecked, as are the density, the permittivity and the bonds.", "properties": {}}, "known_limit": "Where our DFT code holds a lanthanide's 4f shell in the core, it uses pslibrary's PAW files with an added f projector. That projector was set by agreement with VASP, so a repeat in VASP isn't wholly independent.", "caveats": ["The potential feels no long-range field, and it sets where the ions near the interface end up, and so the interface's dipole. Melting eight pairs again in r²SCAN moved their mean barriers by up to 0.7 eV, and the standard errors leave that out.", "A stack has a gap if r²SCAN gives it over 0.3 eV at its one k-point. The others are averaged in, and the mean is unsound if they are the majority.", "The learned potential treated Sm as Y. DFT has Sm with its 4f shell in the core, so the edges leave out any 4f levels.", "By our own rule, a cell is partly crystallised if its cations' strongest Bragg peak is over half a perfect crystal's. Glassy ones have 0.15 to 0.4 of it, and some lie between.", "The hybrid's gaps of these glasses can miss those of real films by about 2 eV either way. Silica's is 9.9 eV against a measured 8.9 (Afanas'ev and Stesmans, 2000)."], "against_photoemission": "This very pair wasn't compared. In the check's Al₂O₃ on Si, the insulator's conduction edge over the channel's valence edge is 1.37 eV below the median of 4 series of measurements (whose values span 0.6 eV), and the barrier for holes is 1.87 eV above the median of 6 series of measurements (whose values span 1.0 eV). In the check's Al₂Hf₂O₇ on Si, the insulator's conduction edge over the channel's valence edge is 0.76 eV below one group's measured value, and the barrier for holes is 1.77 eV above one group's measured value. In the check's AlLaO₃ on Si, the insulator's conduction edge over the channel's valence edge is within 0.1 eV of one group's measured value, and the barrier for holes is 0.36 eV above what follows from that group's gap of the insulator. Nitrogen moves the valence edge, and this design may miss by another amount.", "this_stack": {"electron_barrier_ev": 0.869, "hole_barrier_ev": 2.68, "r2scan_gap_at_one_k_point_ev": 1.075}, "mean_of_all_stacks": {"electron_barrier_ev": 1.303, "hole_barrier_ev": 2.246, "percent_with_a_gap": 70.0}, "partly_crystallised": false, "strongest_bragg_peak_of_the_cations": 0.219, "mean_atom_of_the_channel_faces": {"bonds_to_insulator_anions": 2.0, "bonds_to_insulator_cations": 0.062, "bonds_along_the_face": 0.0, "share_with_under_four_bonds": 0.0}, "largest_force_left_ev_angstrom": 0.111, "quench_ps": 13.8, "structure_from_learned_potential": {"lattice_angstrom": [[10.88, 0.0, 0.0], [0.0, 10.88, 0.0], [0.0, 0.0, 30.363]], "sites_fractional": [["Si", 0.9738, 0.9659, 0.4475], ["Si", 0.265, 0.282, 0.4491], ["Si", 0.0108, 0.5112, 0.445], ["Si", 0.2207, 0.7174, 0.4476], ["Si", 0.5132, 0.0257, 0.4493], ["Si", 0.7088, 0.2313, 0.4636], ["Si", 0.472, 0.4771, 0.4513], ["Si", 0.7619, 0.7717, 0.4415], ["Si", 0.1304, 0.3836, 0.4], ["Si", 0.3697, 0.1307, 0.4051], ["Si", 0.1213, 0.8682, 0.4028], ["Si", 0.3729, 0.6207, 0.4039], ["Si", 0.6235, 0.3725, 0.4094], ["Si", 0.8673, 0.1315, 0.4128], ["Si", 0.6226, 0.8888, 0.4012], ["Si", 0.8735, 0.6255, 0.4015], ["Si", 0.9971, 0.2491, 0.3619], ["Si", 0.2495, 0.0002, 0.3598], ["Si", 0.9985, 0.7472, 0.3568], ["Si", 0.2534, 0.5031, 0.3558], ["Si", 0.5001, 0.2517, 0.3603], ["Si", 0.7551, 0.0093, 0.3594], ["Si", 0.4989, 0.7522, 0.3596], ["Si", 0.7461, 0.4952, 0.3603], ["Si", 0.125, 0.125, 0.3135], ["Si", 0.375, 0.375, 0.3135], ["Si", 0.125, 0.625, 0.3135], ["Si", 0.375, 0.875, 0.3135], ["Si", 0.625, 0.125, 0.3135], ["Si", 0.875, 0.375, 0.3135], ["Si", 0.625, 0.625, 0.3135], ["Si", 0.875, 0.875, 0.3135], ["Si", 0.0, 0.0, 0.2687], ["Si", 0.25, 0.25, 0.2687], ["Si", 0.0, 0.5, 0.2687], ["Si", 0.25, 0.75, 0.2687], ["Si", 0.5, 0.0, 0.2687], ["Si", 0.75, 0.25, 0.2687], ["Si", 0.5, 0.5, 0.2687], ["Si", 0.75, 0.75, 0.2687], ["Si", 0.125, 0.375, 0.2239], ["Si", 0.375, 0.125, 0.2239], ["Si", 0.125, 0.875, 0.2239], ["Si", 0.375, 0.625, 0.2239], ["Si", 0.625, 0.375, 0.2239], ["Si", 0.875, 0.125, 0.2239], ["Si", 0.625, 0.875, 0.2239], ["Si", 0.875, 0.625, 0.2239], ["Si", 0.0, 0.25, 0.1792], ["Si", 0.25, 0.0, 0.1792], ["Si", 0.0, 0.75, 0.1792], ["Si", 0.25, 0.5, 0.1792], ["Si", 0.5, 0.25, 0.1792], ["Si", 0.75, 0.0, 0.1792], ["Si", 0.5, 0.75, 0.1792], ["Si", 0.75, 0.5, 0.1792], ["Si", 0.125, 0.125, 0.1344], ["Si", 0.375, 0.375, 0.1344], ["Si", 0.125, 0.625, 0.1344], ["Si", 0.375, 0.875, 0.1344], ["Si", 0.625, 0.125, 0.1344], ["Si", 0.875, 0.375, 0.1344], ["Si", 0.625, 0.625, 0.1344], ["Si", 0.875, 0.875, 0.1344], ["Si", 0.9931, 0.0081, 0.0906], ["Si", 0.2567, 0.2464, 0.088], ["Si", 0.0033, 0.5017, 0.0848], ["Si", 0.2432, 0.7558, 0.0867], ["Si", 0.4992, 0.9961, 0.0909], ["Si", 0.7501, 0.256, 0.0876], ["Si", 0.4992, 0.4992, 0.0878], ["Si", 0.7553, 0.7459, 0.09], ["Si", 0.1443, 0.3774, 0.0409], ["Si", 0.3741, 0.1085, 0.0431], ["Si", 0.1041, 0.8861, 0.0431], ["Si", 0.3822, 0.6357, 0.0434], ["Si", 0.6178, 0.3696, 0.0401], ["Si", 0.8843, 0.139, 0.0428], ["Si", 0.6342, 0.8789, 0.049], ["Si", 0.8714, 0.6313, 0.0379], ["Si", 0.0444, 0.2318, 0.9946], ["Si", 0.2231, 0.0099, 0.9961], ["Si", 0.9406, 0.8135, 0.9931], ["Si", 0.2652, 0.5177, 0.9944], ["Si", 0.5209, 0.2036, 0.9977], ["Si", 0.742, 0.0184, 0.0042], ["Si", 0.5389, 0.7364, 0.0022], ["Si", 0.7222, 0.5169, 0.9956], ["Sm", 0.2634, 0.2781, 0.7076], ["Al", 0.0901, 0.3557, 0.516], ["N", 0.5375, 0.1165, 0.8194], ["Sm", 0.8021, 0.7782, 0.5457], ["O", 0.7914, 0.5493, 0.6865], ["O", 0.9749, 0.7012, 0.6406], ["Al", 0.8647, 0.5844, 0.6362], ["Sm", 0.1076, 0.3718, 0.6161], ["O", 0.7404, 0.656, 0.7683], ["O", 0.5076, 0.8068, 0.9553], ["O", 0.9987, 0.2876, 0.5595], ["O", 0.915, 0.4337, 0.6222], ["O", 0.2732, 0.761, 0.4959], ["Sm", 0.9775, 0.0886, 0.5526], ["Al", 0.0582, 0.4811, 0.842], ["O", 0.0069, 0.7688, 0.9453], ["Al", 0.2902, 0.1136, 0.5979], ["Sm", 0.2566, 0.289, 0.9174], ["N", 0.6391, 0.1118, 0.9766], ["O", 0.9263, 0.1631, 0.8192], ["O", 0.3316, 0.4674, 0.9494], ["Al", 0.7429, 0.4297, 0.8936], ["Sm", 0.2488, 0.9626, 0.514], ["O", 0.0853, 0.9653, 0.8173], ["N", 0.2543, 0.9056, 0.954], ["O", 0.349, 0.225, 0.7701], ["N", 0.0141, 0.62, 0.7498], ["O", 0.754, 0.7646, 0.8996], ["O", 0.2749, 0.0954, 0.8479], ["O", 0.1324, 0.1276, 0.727], ["O", 0.5094, 0.5488, 0.4973], ["N", 0.8345, 0.9201, 0.9725], ["Sm", 0.8668, 0.3246, 0.6883], ["N", 0.1449, 0.1283, 0.9683], ["Al", 0.4503, 0.2769, 0.8127], ["O", 0.7877, 0.4606, 0.9498], ["Al", 0.7556, 0.8448, 0.7665], ["O", 0.4012, 0.6521, 0.5735], ["O", 0.6538, 0.5566, 0.8792], ["O", 0.4462, 0.9712, 0.8897], ["Al", 0.1009, 0.4715, 0.7452], ["O", 0.11, 0.6237, 0.4688], ["Al", 0.3363, 0.5416, 0.6793], ["O", 0.1345, 0.7759, 0.5691], ["Sm", 0.1364, 0.1738, 0.8014], ["O", 0.773, 0.0113, 0.7913], ["O", 0.1775, 0.2365, 0.4905], ["Sm", 0.4972, 0.7504, 0.5101], ["Al", 0.4433, 0.3376, 0.6301], ["O", 0.8661, 0.8667, 0.4655], ["O", 0.936, 0.9836, 0.8834], ["O", 0.76, 0.6073, 0.5928], ["O", 0.8899, 0.8245, 0.8036], ["N", 0.3712, 0.3743, 0.4735], ["Sm", 0.8096, 0.6543, 0.8419], ["O", 0.2448, 0.7594, 0.7548], ["O", 0.493, 0.7407, 0.7338], ["Al", 0.921, 0.9924, 0.8216], ["Al", 0.3008, 0.606, 0.7747], ["Al", 0.6171, 0.6855, 0.9177], ["O", 0.636, 0.8334, 0.8132], ["O", 0.385, 0.2444, 0.5836], ["Al", 0.6542, 0.9944, 0.8293], ["N", 0.8956, 0.9275, 0.5893], ["N", 0.6005, 0.1243, 0.48], ["Sm", 0.9912, 0.5214, 0.9328], ["Sm", 0.3017, 0.8055, 0.6122], ["O", 0.2611, 0.6732, 0.6629], ["Al", 0.5625, 0.8535, 0.6985], ["Al", 0.499, 0.7546, 0.8257], ["Sm", 0.5714, 0.6347, 0.6127], ["O", 0.9423, 0.6334, 0.5384], ["O", 0.4508, 0.9678, 0.7208], ["Al", 0.0249, 0.8379, 0.6103], ["O", 0.7031, 0.2783, 0.8793], ["Sm", 0.3375, 0.5513, 0.8771], ["O", 0.3948, 0.8741, 0.8084], ["Al", 0.1028, 0.6353, 0.5356], ["Sm", 0.5689, 0.1423, 0.9065], ["Sm", 0.7627, 0.2664, 0.7935], ["Sm", 0.5747, 0.5421, 0.7441], ["Al", 0.17, 0.7575, 0.9476], ["O", 0.1027, 0.2027, 0.8792], ["N", 0.3844, 0.9799, 0.5799], ["O", 0.5442, 0.4102, 0.5925], ["N", 0.6101, 0.8072, 0.5649], ["Sm", 0.1048, 0.7426, 0.6964], ["N", 0.2756, 0.4917, 0.733], ["O", 0.2557, 0.741, 0.8978], ["O", 0.7061, 0.0071, 0.8838], ["N", 0.9619, 0.4183, 0.4845], ["Sm", 0.3717, 0.4626, 0.5455], ["O", 0.4335, 0.9392, 0.483], ["Al", 0.3882, 0.8426, 0.9184], ["O", 0.3881, 0.3477, 0.86], ["O", 0.4465, 0.6129, 0.8028], ["Sm", 0.9129, 0.2227, 0.8915], ["O", 0.499, 0.5403, 0.6767], ["O", 0.164, 0.077, 0.5645], ["O", 0.9962, 0.3187, 0.9529], ["O", 0.0024, 0.6412, 0.8589], ["O", 0.7285, 0.2044, 0.7209], ["O", 0.7322, 0.2899, 0.5151], ["O", 0.0672, 0.3812, 0.6963], ["O", 0.6932, 0.7181, 0.4846], ["Sm", 0.5373, 0.1527, 0.7327], ["O", 0.1581, 0.6122, 0.9741], ["Sm", 0.087, 0.7585, 0.8097], ["Al", 0.4058, 0.0178, 0.8365], ["O", 0.4835, 0.7211, 0.8819], ["Al", 0.0945, 0.0761, 0.6726], ["O", 0.2068, 0.5877, 0.8206], ["N", 0.8966, 0.4321, 0.8668], ["O", 0.4404, 0.2338, 0.952], ["O", 0.8336, 0.4159, 0.755], ["O", 0.9439, 0.1423, 0.6579], ["N", 0.6244, 0.625, 0.9753], ["Al", 0.8121, 0.9114, 0.9127], ["Al", 0.3798, 0.8496, 0.751], ["Al", 0.5416, 0.9294, 0.5962], ["O", 0.6367, 0.0644, 0.6053], ["Sm", 0.8515, 0.4478, 0.5457], ["O", 0.303, 0.4201, 0.6412], ["N", 0.1642, 0.4799, 0.5513], ["O", 0.0468, 0.9956, 0.4932], ["O", 0.5658, 0.3539, 0.7795], ["N", 0.1209, 0.9144, 0.6541], ["N", 0.7237, 0.8849, 0.7078], ["Al", 0.857, 0.5724, 0.7398], ["O", 0.4565, 0.2513, 0.6783], ["O", 0.1506, 0.4574, 0.8909], ["Sm", 0.1402, 0.0097, 0.8948], ["Sm", 0.7948, 0.0045, 0.6508], ["Sm", 0.5727, 0.1919, 0.5518], ["O", 0.2017, 0.1793, 0.643], ["O", 0.089, 0.3827, 0.7945], ["O", 0.5089, 0.8291, 0.6443]]}, "structure_after_r2scan": {"lattice_angstrom": [[10.88, 0.0, 0.0], [0.0, 10.88, 0.0], [0.0, 0.0, 30.363]], "sites_fractional": [["Si", 0.969, 0.9665, 0.4455], ["Si", 0.2676, 0.2778, 0.4467], ["Si", 0.0135, 0.5087, 0.4443], ["Si", 0.2163, 0.7229, 0.4491], ["Si", 0.5178, 0.02, 0.4438], ["Si", 0.7115, 0.2239, 0.4592], ["Si", 0.4762, 0.4731, 0.45], ["Si", 0.7596, 0.7704, 0.4382], ["Si", 0.1313, 0.3823, 0.3994], ["Si", 0.3698, 0.1274, 0.4029], ["Si", 0.1183, 0.8676, 0.4021], ["Si", 0.3721, 0.6227, 0.4057], ["Si", 0.626, 0.3712, 0.408], ["Si", 0.8681, 0.1313, 0.4104], ["Si", 0.6245, 0.8858, 0.397], ["Si", 0.8743, 0.6226, 0.4015], ["Si", 0.9982, 0.2493, 0.3606], ["Si", 0.2478, 0.998, 0.3588], ["Si", 0.997, 0.7454, 0.3562], ["Si", 0.2546, 0.504, 0.3561], ["Si", 0.5007, 0.2522, 0.3592], ["Si", 0.7567, 0.0095, 0.3574], ["Si", 0.4968, 0.7494, 0.3587], ["Si", 0.7467, 0.4949, 0.3593], ["Si", 0.125, 0.125, 0.3135], ["Si", 0.375, 0.375, 0.3135], ["Si", 0.125, 0.625, 0.3135], ["Si", 0.375, 0.875, 0.3135], ["Si", 0.625, 0.125, 0.3135], ["Si", 0.875, 0.375, 0.3135], ["Si", 0.625, 0.625, 0.3135], ["Si", 0.875, 0.875, 0.3135], ["Si", 0.0, 0.0, 0.2687], ["Si", 0.25, 0.25, 0.2687], ["Si", 0.0, 0.5, 0.2687], ["Si", 0.25, 0.75, 0.2687], ["Si", 0.5, 0.0, 0.2687], ["Si", 0.75, 0.25, 0.2687], ["Si", 0.5, 0.5, 0.2687], ["Si", 0.75, 0.75, 0.2687], ["Si", 0.125, 0.375, 0.2239], ["Si", 0.375, 0.125, 0.2239], ["Si", 0.125, 0.875, 0.2239], ["Si", 0.375, 0.625, 0.2239], ["Si", 0.625, 0.375, 0.2239], ["Si", 0.875, 0.125, 0.2239], ["Si", 0.625, 0.875, 0.2239], ["Si", 0.875, 0.625, 0.2239], ["Si", 0.0, 0.25, 0.1792], ["Si", 0.25, 0.0, 0.1792], ["Si", 0.0, 0.75, 0.1792], ["Si", 0.25, 0.5, 0.1792], ["Si", 0.5, 0.25, 0.1792], ["Si", 0.75, 0.0, 0.1792], ["Si", 0.5, 0.75, 0.1792], ["Si", 0.75, 0.5, 0.1792], ["Si", 0.125, 0.125, 0.1344], ["Si", 0.375, 0.375, 0.1344], ["Si", 0.125, 0.625, 0.1344], ["Si", 0.375, 0.875, 0.1344], ["Si", 0.625, 0.125, 0.1344], ["Si", 0.875, 0.375, 0.1344], ["Si", 0.625, 0.625, 0.1344], ["Si", 0.875, 0.875, 0.1344], ["Si", 0.9932, 0.0072, 0.0915], ["Si", 0.258, 0.2446, 0.0895], ["Si", 0.0047, 0.5008, 0.0855], ["Si", 0.2435, 0.7535, 0.0882], ["Si", 0.5005, 0.9938, 0.0923], ["Si", 0.7508, 0.2544, 0.089], ["Si", 0.5006, 0.4979, 0.0891], ["Si", 0.7557, 0.7449, 0.0905], ["Si", 0.1449, 0.3738, 0.0429], ["Si", 0.3733, 0.1046, 0.0461], ["Si", 0.1037, 0.8804, 0.0456], ["Si", 0.3814, 0.6329, 0.0454], ["Si", 0.6179, 0.3665, 0.0424], ["Si", 0.8826, 0.1369, 0.0443], ["Si", 0.6324, 0.876, 0.05], ["Si", 0.8734, 0.6285, 0.0387], ["Si", 0.0443, 0.2266, 0.9988], ["Si", 0.2242, 0.003, 0.0004], ["Si", 0.9417, 0.8108, 0.9952], ["Si", 0.2655, 0.5131, 0.9975], ["Si", 0.5211, 0.2005, 0.0027], ["Si", 0.7409, 0.0153, 0.0064], ["Si", 0.5383, 0.7306, 0.0049], ["Si", 0.7231, 0.5115, 0.999], ["Sm", 0.2678, 0.2646, 0.7091], ["Al", 0.0875, 0.3422, 0.5139], ["N", 0.5306, 0.1024, 0.8223], ["Sm", 0.799, 0.7729, 0.5427], ["O", 0.7831, 0.5525, 0.6851], ["O", 0.9728, 0.6848, 0.6424], ["Al", 0.8589, 0.5765, 0.6347], ["Sm", 0.1052, 0.3519, 0.6161], ["O", 0.7362, 0.6621, 0.7673], ["O", 0.5077, 0.7971, 0.9571], ["O", 0.9941, 0.2788, 0.557], ["O", 0.9094, 0.4265, 0.6215], ["O", 0.2624, 0.7829, 0.4956], ["Sm", 0.9683, 0.0761, 0.5572], ["Al", 0.0521, 0.4719, 0.8433], ["O", 0.0099, 0.7673, 0.9476], ["Al", 0.2957, 0.1071, 0.5963], ["Sm", 0.2435, 0.2783, 0.9237], ["N", 0.6376, 0.1104, 0.9797], ["O", 0.9172, 0.1521, 0.8248], ["O", 0.3299, 0.4659, 0.9519], ["Al", 0.7369, 0.4239, 0.8985], ["Sm", 0.25, 0.9995, 0.5018], ["O", 0.0788, 0.9603, 0.8182], ["N", 0.2606, 0.8972, 0.9596], ["O", 0.3375, 0.2183, 0.776], ["N", 0.0074, 0.6112, 0.7519], ["O", 0.7481, 0.7551, 0.9033], ["O", 0.2721, 0.0851, 0.8528], ["O", 0.1248, 0.1132, 0.7258], ["O", 0.5175, 0.5367, 0.4968], ["N", 0.8357, 0.9176, 0.9748], ["Sm", 0.8646, 0.3217, 0.6864], ["N", 0.1406, 0.1184, 0.9735], ["Al", 0.4502, 0.2595, 0.8151], ["O", 0.7875, 0.452, 0.9533], ["Al", 0.7456, 0.8409, 0.769], ["O", 0.3951, 0.6421, 0.5697], ["O", 0.6427, 0.5465, 0.8842], ["O", 0.4429, 0.9578, 0.8915], ["Al", 0.0973, 0.4652, 0.7466], ["O", 0.1127, 0.62, 0.4698], ["Al", 0.335, 0.5328, 0.6791], ["O", 0.1146, 0.7498, 0.5706], ["Sm", 0.1328, 0.1643, 0.8034], ["O", 0.7646, 0.0046, 0.7937], ["O", 0.1876, 0.2251, 0.4901], ["Sm", 0.4886, 0.7453, 0.5066], ["Al", 0.4489, 0.3319, 0.6321], ["O", 0.8626, 0.8657, 0.4624], ["O", 0.9299, 0.9643, 0.8847], ["O", 0.7583, 0.6022, 0.5912], ["O", 0.8847, 0.8201, 0.8045], ["N", 0.3758, 0.3671, 0.4701], ["Sm", 0.8002, 0.6454, 0.8422], ["O", 0.2447, 0.7477, 0.7577], ["O", 0.4874, 0.7306, 0.734], ["Al", 0.914, 0.9836, 0.8234], ["Al", 0.3011, 0.5959, 0.7764], ["Al", 0.6106, 0.6787, 0.9216], ["O", 0.6318, 0.8258, 0.818], ["O", 0.3809, 0.2436, 0.5837], ["Al", 0.6509, 0.9883, 0.8336], ["N", 0.8861, 0.9113, 0.5926], ["N", 0.6052, 0.1163, 0.4742], ["Sm", 0.9892, 0.5254, 0.9356], ["Sm", 0.2927, 0.8037, 0.6034], ["O", 0.2765, 0.6698, 0.6599], ["Al", 0.5508, 0.8474, 0.699], ["Al", 0.4943, 0.7465, 0.8284], ["Sm", 0.5662, 0.6278, 0.6124], ["O", 0.9326, 0.618, 0.5328], ["O", 0.4384, 0.9587, 0.7222], ["Al", 0.014, 0.8206, 0.6115], ["O", 0.6957, 0.2745, 0.8836], ["Sm", 0.3419, 0.5353, 0.8787], ["O", 0.3887, 0.8629, 0.8106], ["Al", 0.0914, 0.6175, 0.5352], ["Sm", 0.5502, 0.1417, 0.9087], ["Sm", 0.776, 0.2922, 0.8084], ["Sm", 0.5798, 0.5238, 0.7435], ["Al", 0.1726, 0.7531, 0.9526], ["O", 0.0914, 0.1867, 0.883], ["N", 0.3965, 0.9859, 0.575], ["O", 0.5496, 0.3999, 0.5933], ["N", 0.6035, 0.7989, 0.5636], ["Sm", 0.1128, 0.7295, 0.696], ["N", 0.2691, 0.4894, 0.7329], ["O", 0.249, 0.7388, 0.9006], ["O", 0.7049, 0.0061, 0.888], ["N", 0.9653, 0.4077, 0.4814], ["Sm", 0.3708, 0.4466, 0.5444], ["O", 0.4404, 0.9369, 0.4785], ["Al", 0.3859, 0.8323, 0.921], ["O", 0.3965, 0.3273, 0.8648], ["O", 0.4455, 0.6037, 0.8052], ["Sm", 0.8995, 0.1945, 0.9018], ["O", 0.4967, 0.5192, 0.6769], ["O", 0.166, 0.0652, 0.565], ["O", 0.0011, 0.3126, 0.9559], ["O", 0.9982, 0.629, 0.8623], ["O", 0.7364, 0.1744, 0.703], ["O", 0.7348, 0.2752, 0.511], ["O", 0.0662, 0.3736, 0.6985], ["O", 0.6868, 0.7162, 0.48], ["Sm", 0.5597, 0.1323, 0.7342], ["O", 0.1571, 0.6083, 0.9783], ["Sm", 0.0846, 0.7504, 0.8115], ["Al", 0.4, 0.0056, 0.8388], ["O", 0.4783, 0.7131, 0.8845], ["Al", 0.0976, 0.0652, 0.6701], ["O", 0.2034, 0.5692, 0.8213], ["N", 0.8814, 0.4222, 0.8647], ["O", 0.4335, 0.2336, 0.9592], ["O", 0.8028, 0.4244, 0.7538], ["O", 0.9612, 0.1454, 0.6486], ["N", 0.6242, 0.6184, 0.9793], ["Al", 0.8054, 0.9012, 0.9154], ["Al", 0.3766, 0.8391, 0.7529], ["Al", 0.5449, 0.9244, 0.5954], ["O", 0.6427, 0.057, 0.6034], ["Sm", 0.8408, 0.4352, 0.5435], ["O", 0.3038, 0.4092, 0.6425], ["N", 0.1593, 0.4653, 0.5499], ["O", 0.0353, 0.0006, 0.4921], ["O", 0.5683, 0.3327, 0.7822], ["N", 0.1131, 0.9025, 0.6529], ["N", 0.7056, 0.8908, 0.7126], ["Al", 0.8499, 0.5764, 0.7381], ["O", 0.4647, 0.2416, 0.6799], ["O", 0.1435, 0.4459, 0.892], ["Sm", 0.1375, 0.9897, 0.8979], ["Sm", 0.7909, 0.0078, 0.655], ["Sm", 0.567, 0.1779, 0.549], ["O", 0.2141, 0.1601, 0.6437], ["O", 0.0702, 0.3753, 0.7952], ["O", 0.5081, 0.8309, 0.6438]]}, "definitions": "The barrier for holes is the channel's valence edge less the insulator's, and that for electrons is the insulator's conduction edge less the channel's. By our own rule, the glass's valence edge passes over one filled level for every 20 anions, which in oxides usually puts it 0.2 to 0.7 eV under the highest, and with nitrogen can put it further. Its conduction edge passes over up to as many empty levels that are spread over fewer than ten atoms.", "run_times": ["r²SCAN and HSE06 on the channel's crystal in our DFT code (8 atoms): 26 s on 16 vCPUs (Intel Xeon).", "melt, quench and vibrations of the glass with PET-MAD, 6 runs (109 atoms): 2,143 to 3,160 s each on 4 vCPUs (AMD EPYC).", "r²SCAN relaxation of the glass in our DFT code, 6 runs (109 atoms): 194 to 460 s each on 16 vCPUs (AMD EPYC, Intel Xeon).", "levels of the glass in our DFT code, once with HSE06 and twice with dielectric-dependent PBE0, 6 runs (109 atoms): 229 to 489 s each on 16 vCPUs (AMD EPYC, Intel Xeon).", "melt and quench of the insulator on the channel with PET-MAD, 10 runs (225 atoms): 534 to 1,779 s each on 16 vCPUs (AMD EPYC, Intel Xeon).", "r²SCAN relaxation of the stack in our DFT code, 10 runs (225 atoms): 132 to 338 s each on 16 vCPUs (AMD EPYC, Intel Xeon)."]}